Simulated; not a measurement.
{"formula": "ScTaRu2", "space_group": "Pmma", "property": "plasma frequency and Fermi velocity", "method": {"name": "r²SCAN", "program": "The DFT code and BoltzTraP2 26.3.1", "known_error": "In our tests on 28 metals, its plasma frequencies missed the measured ones by 13% in the median and were mostly too high, most of all in the magnets Fe and FeSn, at 1.7 and 2.6 times the measured."}, "notes": ["BoltzTraP2 interpolated the bands from 276 irreducible k-points. The sums over the Fermi surface are at 300 K, without spin–orbit coupling. The plasma frequency is Drude's, unscreened. All electrons are taken to have one mean free path λ, which isn't calculated. Correlations that make electrons heavier are left out."], "structure": {"cell": {"a": 4.513, "b": 3.165, "c": 8.968}, "sites": [["Sc", "2e", 0.25, 0, 0.1223], ["Ta", "2e", 0.25, 0, 0.6286], ["Ru", "2f", 0.25, 0.5, 0.384], ["Ru", "2f", 0.25, 0.5, 0.8629]], "relaxed_in": "r²SCAN", "starting_structure": "a calculated one from the Alexandria database"}, "values": {"plasma_frequency_eV": 3.92, "rms_fermi_velocity_1e5_m_per_s": 6.51, "resistivity_times_mean_free_path_1e-16_ohm_m2": 21.6, "lowest_plasma_frequency_eV": 3.38, "highest_plasma_frequency_eV": 4.31, "resistivity_times_mean_free_path_along_best_axis_1e-16_ohm_m2": 18.2, "resistivity_times_mean_free_path_along_worst_axis_1e-16_ohm_m2": 28.4}, "ground_state": {"method": "r²SCAN", "program": "dft", "energy_above_hull_meV_per_atom": 23, "magnetic_order": "none"}, "notes_on_the_results": {"notes": ["The plasma frequency is 4.31 eV along b, 4.00 along a and 3.38 along c, with a root mean square of 3.92. On their own k-mesh, these sums have 0.22 states per eV and atom at the Fermi level.", "The resistivity times λ is 18.2 × 10⁻¹⁶ Ω m² along b, 20.6 along a and 28.4 along c, with a harmonic mean of 21.6.", "The remaining notes are on the crystal's structure and ground state.", "The crystal lies 23 meV per atom above another structure of this formula, one from the Materials Project in space group Fm-3m."]}, "run_times": {"this_property": ["r²SCAN single point with band energies (8 atoms, 324 k-points, bands at 115 k-points): 21 s on 4 vCPUs (Intel Xeon).", "r²SCAN single point with band energies, 2 runs (8 atoms, 324 k-points): 8 s (bands at 276 k-points) and 12 s (bands at 320 k-points) on 16 vCPUs.", "BoltzTraP2, band interpolation and Boltzmann transport, 2 runs (8 atoms, 7 bands): 9 s (276 irreducible k-points) and 11 s (115 irreducible k-points) on 4 vCPUs (AMD EPYC).", "Together these used 8.1 vCPU-minutes."]}}